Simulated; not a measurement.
{"formula": "YRh2Sn4", "space_group": "Pnma", "property": "relaxed structure and formation energy", "method": {"name": "r²SCAN", "program": "dft", "known_error": "On alloys and other crystals with few anions or none in our tests, it missed measured formation enthalpies by 0.05 eV per atom and volumes by 1.5% on average. Its competing phases and elements may have used any of our builds. Put on one zero, their energies agreed within 0.13 meV per atom in nine of ten, but about one magnetic run in fifty ended in another state."}, "notes": ["A learned potential took the relaxation's first steps, and DFT finished it. No distortion of lower symmetry was looked for, except any that an order of spins or orbitals brings, so the crystal may be unstable against one.", "The values with spin–orbit coupling rest on a further run, with no atom moved. All the others leave it out.", "The hull is built from a list of measured and predicted phases of these elements, in the same method. Most of those were relaxed by a learned potential and then loosely by DFT, which in a few left the potential's cell as it was.", "In our tests the cohesive energies of 22 transition metals missed by 0.4 eV per atom on average, and a compound carries its elements' errors in proportion.", "The states at the Fermi level are averaged over about 0.1 eV.", "A label such as Rh1 counts that element's sites, in the structure's order.", "The formation energy is relative to hcp Y (ferromagnetic in r²SCAN, unlike the real metal; the moments lower that metal by about 40 meV per Y atom), fcc Rh and grey Sn.", "Our list of phases has no other structure of this formula, so none was compared.", "r²SCAN puts grey tin, the reference for Sn, about 0.1 eV per atom too far below white tin, the metal (against the real difference in Mehl et al., arXiv:2010.07168). So a metal's formation energy can be about 0.1 eV too high for each Sn atom, as our fit to measured intermetallics also finds, with a wide scatter. That changes its energy above the hull only where elemental Sn is a competing phase."], "structure": {"cell": {"a": 18.306, "b": 4.405, "c": 7.274}, "sites": [["Y", "4c", 0.143, 0.25, 0.009], ["Rh", "4c", 0.2139, 0.25, 0.5234], ["Rh", "4c", 0.4654, 0.25, 0.7506], ["Sn", "4c", 0.0664, 0.25, 0.4767], ["Sn", "4c", 0.305, 0.25, 0.2306], ["Sn", "4c", 0.3184, 0.25, 0.8076], ["Sn", "4c", 0.4668, 0.25, 0.3723]], "relaxed_in": "r²SCAN", "before_relaxation": {"source": "a calculated one from the Alexandria database", "space_group": "Pnma", "cell": {"a": 18.443, "b": 4.453, "c": 7.29}, "sites": [["Y", "4c", 0.1427, 0.25, 0.0078], ["Rh", "4c", 0.2146, 0.25, 0.5229], ["Rh", "4c", 0.4653, 0.25, 0.7489], ["Sn", "4c", 0.0669, 0.25, 0.478], ["Sn", "4c", 0.3061, 0.25, 0.2289], ["Sn", "4c", 0.3182, 0.25, 0.8053], ["Sn", "4c", 0.4665, 0.25, 0.3701]]}}, "values": {"formation_energy_eV_per_atom": -0.621, "energy_above_hull_meV_per_atom": 11, "cohesive_energy_eV_per_atom": 4.63, "band_gap_eV": 0.0, "states_at_fermi_level_per_eV_per_atom": 0.28, "unenhanced_sommerfeld_coefficient_mJ_per_K2_per_mol_of_atoms": 0.65, "density_g_per_cm3": 8.72, "volume_Å3_per_atom": 20.95, "magnetic_order": "none", "formation_energy_with_spin_orbit_eV_per_atom": -0.618, "band_gap_with_spin_orbit_eV": 0.0, "states_at_fermi_level_with_spin_orbit_per_eV_per_atom": 0.28, "dimensions_of_bonding": 3, "is_polar": false, "nearest_neighbours_Å": {"Rh–Sn": 2.68, "Y–Sn": 3.14}, "neighbours": {"Y": "10 Sn at 3.14 to 3.68 Å and 4 Rh (2 at 3.42 and 2 at 3.45 Å) [1 more Sn at 4.12 Å]", "Rh1 and Rh2": "7 Sn at 2.68 to 2.82 Å and 2 Y at 3.42 to 3.45 Å", "Sn1": "4 Rh (1 at 2.71, 1 at 2.72 and 2 at 2.81 Å), 9 Sn at 3.13 to 3.71 Å and 1 Y at 3.68 Å [1 more Y at 4.12 Å]", "Sn2 and Sn4": "3 Rh at 2.68 to 2.75 Å, 4 Sn at 3.09 to 3.20 Å and 3 Y at 3.14 to 3.38 Å", "Sn3": "4 Rh (1 at 2.72, 2 at 2.77 and 1 at 2.82 Å), 5 Sn (1 at 3.09, 2 at 3.20 and 2 at 3.29 Å) and 3 Y (2 at 3.17 and 1 at 3.53 Å)"}, "lowest_mixture_of_other_formulas": [{"formula": "Y2Rh3Sn5", "space_group": "Cmc2_1", "share_of_atoms": 0.542, "formation_energy_eV_per_atom": -0.755, "structure_is_from": "the Materials Project"}, {"formula": "RhSn2", "space_group": "Fm-3m", "share_of_atoms": 0.281, "formation_energy_eV_per_atom": -0.407, "structure_is_by_analogy": true}, {"formula": "Y7Rh6Sn23", "space_group": "P-3m1", "share_of_atoms": 0.177, "formation_energy_eV_per_atom": -0.613, "structure_is_by_analogy": true}], "energy_above_that_mixture_meV_per_atom": 11}, "notes_on_the_results": {"notes": ["The relaxed crystal is itself among the listed phases, one built by analogy with a form of SmRh₂Sn₄.", "No lower state came from starting with parallel spins."]}, "run_times": {"relaxation_and_ground_state": ["The learned potential PET-MAD, first guess at the structure, which DFT may not use (28 atoms): 21 s on 4 vCPUs (AMD EPYC).", "r²SCAN single point (28 atoms, 16 k-points, spin-polarised): 82 s on 4 vCPUs (Intel Xeon).", "r²SCAN single point, 4 runs (28 atoms): from 13 s (56 k-points, light settings) to 34 s (160 k-points) on 16 vCPUs (Intel Xeon), summing to 90 s.", "r²SCAN relaxation (28 atoms, 80 k-points, 6 steps): 53 s on 16 vCPUs (Intel Xeon).", "r²SCAN single point with band energies (28 atoms, 100 k-points, bands at 108 k-points): 1.8 min on 16 vCPUs (Intel Xeon).", "r²SCAN single point with density of states (28 atoms, 30 k-points, 240-point k-mesh for the density of states): 22 s on 16 vCPUs (Intel Xeon).", "r²SCAN+SOC single point with density of states (28 atoms, 30 k-points, 240-point k-mesh for the density of states): 2.6 min on 16 vCPUs (Intel Xeon).", "Together these used 2.0 vCPU-hours."]}}